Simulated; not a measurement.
{"formula": "HfNbMn2", "space_group": "I4/mmm", "property": "orbital make-up of the electronic states", "method": {"name": "r²SCAN, with Löwdin's projections of the states", "program": "our DFT code", "known_error": "In our tests on 61 crystals, our DFT code and VASP agreed within 0.05 eV on a centre and 1 point on a share nine times in ten, but another choice of orbitals often changes a share by 10 to 60% of itself, and typically moves a centre by 0.1 eV, or by 0.3 for an early metal's d and 0.7 for a metal's p."}, "notes": ["Our DFT code projects the states on free atoms' orbitals, made orthogonal by Löwdin's method, and our own script averages over energy, so counts and shares are approximate.", "A shell's centre is the mean energy of the middle 80% of its filled states, over all its element's atoms, and its marks are the means around their 10% and 90% points. Its count includes its share of the bonds, so a formally empty shell has one too.", "Energies are from the Fermi level, and states are counted down to −12 eV, or −17 for Hf 5d and Nb 4d. A shell may have gaps between its marks, so its centre is a mean and needn't be a level. Weight in a distant band can pull a mark far out, and the centre too.", "Densities of states are of both spins, and are converged to about 5%, except beside narrow peaks and in dips. Those at the Fermi level are averaged over about 0.1 eV, so beside a steep edge they take in its tail.", "The rest of the states lies in shells that aren't named, such as most elements' outer s, or in no orbital, as between the atoms. Most metals' empty p shells aren't projected on, so their neighbours' counts and shares take in part of that weight.", "These states are calculated without spin–orbit coupling, which would split Hf 5d.", "The remaining notes are on the crystal's structure and ground state.", "r²SCAN can give a metal moments that are too large, or that the real one lacks, and can choose the wrong order.", "r²SCAN's large moments on Mn made several metals' volumes over 5% too large in our tests."], "caution": "The crystal's structure or ground state is in some doubt; see the notes after the results.", "values": {"filled_shells": {"Hf 5d": {"electrons_per_atom": 3.2, "centre_eV": -1.96, "lower_mark_eV": -3.9, "upper_mark_eV": -0.6}, "Nb 4d": {"electrons_per_atom": 4.6, "centre_eV": -1.78, "lower_mark_eV": -3.8, "upper_mark_eV": -0.5}, "Mn 3d": {"electrons_per_atom": 5.6, "centre_eV": -2.49, "lower_mark_eV": -3.7, "upper_mark_eV": -0.9}}, "states_at_the_fermi_level_per_eV_per_atom": 0.5, "mean_states_per_eV_per_atom_in_ranges_from_the_fermi_level": {"−1.5 to 0 eV": 1.14, "−0.3 to 0 eV": 0.35, "0 to 0.3 eV": 0.59, "0 to 1.5 eV": 0.94}, "shares_at_the_fermi_level_percent": {"Nb 4d": 35, "Mn 3d": 25, "Hf 5d": 24, "the rest": 16}, "states_at_the_fermi_level_per_eV_per_atom_of_its_element": {"Hf 5d": 0.47, "Nb 4d": 0.7, "Mn 3d": 0.25}}, "structure": {"cell": {"a": 4.166, "c": 7.847}, "sites": [["Hf", "2a", 0, 0, 0], ["Nb", "2b", 0, 0, 0.5], ["Mn", "4d", 0, 0.5, 0.25]], "relaxed_in": "r²SCAN", "starting_structure": "a calculated one from the Alexandria database"}, "ground_state": {"method": "r²SCAN", "program": "our DFT code", "energy_above_hull_meV_per_atom": 125, "magnetic_order": "antiferromagnetic"}, "notes_on_the_results": {"notes": ["Within 1.5 eV of the Fermi level the density of states, per eV and atom and averaged over about 0.1 eV, is highest (2.31) at +1.25 eV. Within 1.5 eV of the Fermi level it is lowest (0.32) at −0.20 eV.", "The remaining notes are on the crystal's structure and ground state.", "The crystal's relaxation began in space group Fm-3m with 4 atoms in the primitive cell, and didn't keep that symmetry.", "Against the structure on which the magnetic orders were first compared, the lowest one's relaxation strains the crystal by up to 17.2%."]}, "run_times": {"this_property": ["Our DFT code, r²SCAN single point with density of states (8 atoms, 405 k-points, 2,304-point k-mesh for the density of states, spin-polarised): 20 s on 16 vCPUs (AMD EPYC)."]}}